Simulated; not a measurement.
{"formula": "RbHSO4", "space_group": "Pc", "property": "point defect", "of": {"defect": "interstitial Rb"}, "method": {"name": "HSE06 supercell at one k-point, with the atoms held where r²SCAN left them after a search in PBEsol, and corrected for its size", "program": "VASP 6.6.1, with our DFT code for the band gap and the permittivities, and pydefect 0.10.1 for the correction"}, "notes": ["Charges from +1 to −1 were calculated, in a supercell of 112 atoms whose images lie 9.2 Å apart. There, at one mean-value k-point, away from Γ, VASP relaxed eight defect structures with PBEsol, and then, with r²SCAN, the best at each charge that the defect held. A relaxation stops, often at its first step in the second functional, once it is predicted to gain under 4 meV more in the first or 8 meV in the second, and that gain is counted. One that runs out of steps may have up to 50 meV left. The size correction (after Kumagai and Oba) uses a static permittivity of 4.5 to 5.7 by axis.", "Only its likeliest places were calculated, so a lower one may have been missed. Only the nearest neighbours are listed, so longer bonds may be left out.", "The remaining notes are on the crystal's structure and ground state.", "The gap in r²SCAN is typically 20 to 30% too narrow, by our tests."], "caution": "Some of these results are doubtful; see the notes after them.", "values": {"host_band_gap_eV": 7.37, "stable_charges": [1, 0], "further_charges_may_be_stable": true, "transition_levels": [{"charges": "+1/0", "above_valence_band_eV": 6.16, "below_conduction_band_eV": 1.2}]}, "structure": {"cell": {"a": 14.347, "b": 4.585, "c": 14.774, "beta": 120.9}, "sites": [["Rb", "2a", 0, 0.0139, 0], ["Rb", "2a", 0.2508, 0.4184, 0.3296], ["Rb", "2a", 0.5001, 0.1557, 0.7511], ["Rb", "2a", 0.7466, 0.4088, 0.579], ["H", "2a", 0.0035, 0.4313, 0.3046], ["H", "2a", 0.246, 0.0214, 0.0222], ["H", "2a", 0.4974, 0.4032, 0.0653], ["H", "2a", 0.7553, 0.0144, 0.2772], ["S", "2a", 0.2527, 0.4548, 0.0855], ["S", "2a", 0.4991, 0.0201, 0.9874], ["S", "2a", 0.7475, 0.4455, 0.3338], ["S", "2a", 0.997, 0.0084, 0.743], ["O", "2a", 0.0398, 0.2364, 0.3313], ["O", "2a", 0.0908, 0.0946, 0.7362], ["O", "2a", 0.1567, 0.4726, 0.5906], ["O", "2a", 0.215, 0.2211, 0.9947], ["O", "2a", 0.2911, 0.2993, 0.5492], ["O", "2a", 0.3397, 0.3263, 0.1823], ["O", "2a", 0.4004, 0.0961, 0.8892], ["O", "2a", 0.4972, 0.1922, 0.0797], ["O", "2a", 0.5011, 0.2828, 0.5177], ["O", "2a", 0.5973, 0.1054, 0.9883], ["O", "2a", 0.6596, 0.3179, 0.3426], ["O", "2a", 0.7105, 0.3031, 0.7617], ["O", "2a", 0.7831, 0.2167, 0.2775], ["O", "2a", 0.8438, 0.4912, 0.9354], ["O", "2a", 0.9096, 0.1176, 0.146], ["O", "2a", 0.9586, 0.2433, 0.7838]], "relaxed_in": "r²SCAN", "starting_structure": "a calculated one from the Materials Project"}, "ground_state": {"method": "r²SCAN", "program": "our DFT code", "energy_above_hull_meV_per_atom": 0, "magnetic_order": "none"}, "notes_on_the_results": {"notes": ["VASP then ran HSE06 on two of the defect's structures and on the perfect cell, with the atoms held. Those are the states that were stable in r²SCAN or might become so, and the hybrid hasn't tested any other charge. The valence-band top is the perfect cell's highest level, moved by r²SCAN's step from its k-point to the true top, and the gap of 7.4 eV is HSE06's by our DFT code.", "As the Fermi level rises through the gap, the defect's charge goes from +1 to 0. (+1/0) lies 6.16 eV above the valence-band top and 1.20 eV below the conduction-band bottom. No negative state was found to be stable in the gap (but no starting structure put a second electron into the first one's distortion).", "Counting from the valence-band top, the study from r²SCAN's energies, in the same gap, has (+1/0) at 4.38 eV. That study's energy at a charge of 0 isn't plain r²SCAN's, whose self-interaction tends to spread a carrier. The trapped electron's energy is taken from its orbital, as calculated in the same structure without that carrier.", "At a charge of +1, it has 7 O at 2.65 to 2.97 Å, 1 S at 3.03 Å and 1 Rb at 3.22 Å. At a charge of 0, with one unpaired electron and 72% of the atoms' spin on one O and one S, it has 7 O at 2.66 to 3.12 Å, 1 S at 3.14 Å and 1 Rb at 3.22 Å, and one H atom has moved 1.0 Å towards it.", "At a charge of 0, HSE06 leaves a force of 1.3 eV/Å, net of any in the perfect cell, on an atom, so that state might gain up to some tenths of an eV by relaxing. With self-interaction taken out, the study in r²SCAN traps an electron 2.99 eV from the conduction-band bottom, at a charge of 0. Methods can differ by half an eV or more on such a carrier, even on one structure.", "HSE06 often makes so wide a gap too narrow, by a few tenths of an eV or, in the widest, by over 2 eV, so levels may lie further from one edge or both than is given, and one just inside the true gap may be missed."], "on_the_method": {"known_error": "This sort of defect wasn't checked systematically, but donors' levels deeper than 0.1 eV were 0.3 eV from measured ones on average, and anion vacancies' 0.5 eV."}}, "run_times": {"this_property": ["Our DFT code, r²SCAN single point (56 atoms, 15 k-points): 24 s on 16 vCPUs (Intel Xeon).", "Our DFT code, HSE06 single point (56 atoms, 12 k-points): 4.9 min on 32 vCPUs (Intel Xeon).", "Our DFT code, r²SCAN single point with band energies (56 atoms, 36 k-points, bands at 4 k-points): 26 s on 16 vCPUs (AMD EPYC).", "Our DFT code, r²SCAN DFPT Γ-point phonons, permittivity and Born charges with their ground state (56 atoms, 15 k-points, further k-points of its own for the field's response): 13 min on 16 vCPUs (Intel Xeon).", "pydefect, finite-size charge corrections, 15 runs: 2 to 4 s each on 4 vCPUs, summing to 38 s.", "Its runs, timed or not, include those on the perfect crystal, and the semilocal search for the defect's structures."]}}